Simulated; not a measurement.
{"conductor": "MoSi2 (C11b)", "boundary": "(338)[1-10] symmetric tilt boundary", "disorientation_deg": 75, "series": ["The resistance of grain boundaries in MoSi2 (C11b): symmetric tilt about [1-10]", "The resistance of the (338)[1-10] symmetric tilt boundary in C11b conductors"], "method": "Landauer transmission at zero bias between two semi-infinite perfect crystals, from plane-wave PAW DFT in our DFT code, in r²SCAN, PBEsol and LAK (the meta-GGA of Lebeda, Aschebrock and Kümmel), all on one structure. The junction's potential comes from a slab of 346 atoms, with about 25 Å or more of each crystal, k-points that span 57 Å or more, Fermi–Dirac occupations at 300 K and no search for lower electronic states. Each crystal's potential comes from a bulk run of its own. The plane waves fade out smoothly around 450 eV in r²SCAN, 300 eV in PBEsol and 570 eV in LAK. The conductance per area, G, is averaged over the electrons' energies at 300 K, with the atoms at rest, and is summed over 500 inequivalent k-points in r²SCAN, which the program refined. With G₁ and G₂ the perfect crystals' ballistic conductances, the specific resistance is 1/G − (1/G₁ + 1/G₂)/2, a formula that takes the arriving electrons' directions to be randomised. 1 fΩ m² is 10⁻¹⁵ Ω m². In r²SCAN, PBEsol and LAK we left out the program's second self-consistent run, at 300 K and on refined k-points.", "structure_found_by": "The clean boundary is flat, ordered and at 0 K. 1,618 trials on interatomic potentials, ranked by the learned potential PET-MAD, proposed its forms, at the crystal's own composition. r²SCAN relaxed the best in a periodic bicrystal, whose boundaries are about 13 Å apart, and this is the lowest that ended soundly, or the simplest that ties with it. It was then set between two perfect crystals at r²SCAN's lattice, which were held at the offset of that bicrystal's grains, and r²SCAN relaxed the 19 Å between them again, in a slab with about 7 Å or more of each.", "tests": "On 15 ordered grain boundaries in 11 conductors, 25 Å of each crystal in the slab changed the resistance by at most 0.5%. Relaxing a region about 10 Å thicker around each of those boundaries changed its resistance by at most 2%. As a second code, SIESTA with TBtrans repeated 200 of our smaller ordered boundaries in PBEsol, on the same structures and by the same formula. Of those, 95 had a guest, and 183 were drawn at random. It gave no result on 2 more. Our DFT code's whole resistance differed from SIESTA's by a median 1.3%, and by at most 20%.", "lab_check": "We found no usable measurement of the resistance of a boundary or fault in such a compound. On elemental metals' clean boundaries this method missed its lab check, as in earlier studies, since real polycrystals resisted up to several times as much.", "doubts": ["Some of these results are doubtful; see the notes after them."], "results": {"r²SCAN": {"specific_resistance_fOhm_m2": 5.05, "conductance_per_fOhm_m2": 0.07976, "perfect_crystal's_ballistic_conductance_per_fOhm_m2": 0.134, "percent_of_channels_reflected": 40.3, "program's_estimate_of_the_k_sum's_error_in_the_conductance_percent": 0.8}, "PBEsol": {"specific_resistance_fOhm_m2": 4.91, "conductance_per_fOhm_m2": 0.08625, "perfect_crystal's_ballistic_conductance_per_fOhm_m2": 0.15, "percent_of_channels_reflected": 42.4, "program's_estimate_of_the_k_sum's_error_in_the_conductance_percent": 0.8}, "LAK": {"specific_resistance_fOhm_m2": 5.52, "conductance_per_fOhm_m2": 0.07167, "perfect_crystal's_ballistic_conductance_per_fOhm_m2": 0.119, "percent_of_channels_reflected": 39.6, "program's_estimate_of_the_k_sum's_error_in_the_conductance_percent": 0.7}}, "range_across_methods_as_percent_of_their_mean": 11.8, "resistivity_that_one_such_boundary_across_a_line_every_10_nm_would_add_uOhm_cm": {"r²SCAN": 50.5, "PBEsol": 49.1, "LAK": 55.2}, "copper_calculated_likewise": {"boundary": "Σ5 (210)[001] symmetric tilt boundary", "specific_resistance_fOhm_m2": {"r²SCAN": 0.142, "PBEsol": 0.14, "LAK": 0.146}, "this_boundary's_over_that": {"r²SCAN": 36, "PBEsol": 35, "LAK": 38}}, "the_boundary": {"about": "In r²SCAN, for the clean boundary in the periodic bicrystal. A bond joins unlike atoms within 3.28 Å. An atom is disturbed if its neighbours lie, as a root mean square, over a tenth of the shortest bond from their places in either grain.", "lattice_constants_A": [3.202, 3.202, 7.818], "energy_J_m2": 2.381, "excess_volume_A3_per_A2": 0.4, "repeat's_area_A2": 67.1, "the_boundary's_plane_is": "a mirror", "disturbed_atoms_per_nm2": 35.8, "net_bonds_missing_per_nm2": 11.9, "shortest_distances_A": {"bicrystal": {"Mo–Mo": 2.49, "Mo–Si": 2.31, "Si–Si": 2.26}, "bulk": {"Mo–Mo": 3.2, "Mo–Si": 2.6, "Si–Si": 2.58}}}, "its_electrons": {"method": "r²SCAN", "percent_reflected_at_0.15_eV_below_the_Fermi_level_at_it_and_0.15_eV_above": [46, 39, 58], "least_and_most_Bader_charge_e": {"between_the_crystals": {"Mo": [0.0, 0.43], "Si": [-0.15, 0.03]}, "in_the_lower_crystal": {"Si": -0.08, "Mo": 0.15}}}, "structure": {"repeat_in_the_plane_A": [[4.528, 0.0, 0.0], [-2.264, 14.8168, 0.0]], "lower_crystal": {"fills_the_heights_below_A": 3.391, "vectors_A": [[-4.528, 0.0, 0.0], [-2.264, -14.8168, 0.0], [0.0, -4.4777, 0.5973]], "atoms_A": [["Mo", 1.132, 7.408, 6.472], ["Si", 1.132, 5.334, 8.074], ["Si", 1.132, 3.295, 9.648]]}, "atoms_between_A": [["Mo", 1.132, 0.16, 3.483], ["Si", 3.396, 3.615, 3.671], ["Si", 1.132, 7.04, 3.899], ["Mo", -1.132, 10.49, 4.085], ["Si", 1.132, 13.953, 4.257], ["Si", 1.132, 2.566, 4.492], ["Mo", 3.396, 6.019, 4.693], ["Si", 1.132, 9.469, 4.874], ["Si", -1.132, 12.902, 5.079], ["Mo", 3.396, 1.549, 5.268], ["Si", 1.132, 4.997, 5.47], ["Si", -1.132, 8.414, 5.703], ["Mo", 1.132, 11.866, 5.863], ["Si", 1.132, 0.524, 6.052], ["Si", 3.396, 3.948, 6.296], ["Mo", 1.132, 7.397, 6.491], ["Si", -1.132, 10.847, 6.654], ["Si", 1.132, 14.278, 6.838], ["Mo", 1.132, 2.931, 7.081], ["Si", 3.396, 6.383, 7.289], ["Si", 1.132, 9.803, 7.503], ["Mo", -1.132, 13.256, 7.625], ["Si", 3.396, 1.906, 7.852], ["Si", 1.132, 5.309, 8.077], ["Mo", -1.132, 8.765, 8.31], ["Si", 1.132, 12.242, 8.437], ["Si", 1.132, 0.845, 8.648], ["Mo", 3.396, 4.313, 8.904], ["Si", 1.132, 7.764, 9.083], ["Si", -1.132, 11.171, 9.222], ["Mo", 1.132, 14.644, 9.375], ["Si", 1.132, 3.29, 9.717], ["Si", 3.396, 6.701, 9.911], ["Mo", 1.132, 10.135, 10.06], ["Si", -1.132, 13.614, 10.236], ["Si", 3.396, 2.221, 10.447], ["Mo", 1.132, 5.751, 10.645], ["Si", -1.132, 9.145, 10.958], ["Si", 1.132, 12.51, 10.979], ["Mo", 1.132, 1.123, 11.27], ["Si", 3.396, 4.584, 11.563], ["Mo", -1.132, 11.547, 11.7], ["Si", 1.132, 8.185, 11.771], ["Si", 3.396, 0.092, 11.813], ["Si", 1.132, 5.625, 12.945], ["Si", -1.132, 13.881, 12.945], ["Si", 1.132, 10.641, 12.945], ["Si", 1.132, 3.192, 12.945], ["Mo", 3.396, 2.386, 12.945], ["Mo", 3.396, 6.966, 12.945], ["Si", 3.396, 0.092, 14.076], ["Si", 1.132, 8.185, 14.119], ["Mo", -1.132, 11.547, 14.189], ["Si", 3.396, 4.584, 14.326], ["Mo", 1.132, 1.123, 14.619], ["Si", 1.132, 12.51, 14.91], ["Si", -1.132, 9.145, 14.932], ["Mo", 1.132, 5.751, 15.244], ["Si", 3.396, 2.221, 15.442], ["Si", -1.132, 13.614, 15.653], ["Mo", 1.132, 10.135, 15.829], ["Si", 3.396, 6.701, 15.978], ["Si", 1.132, 3.29, 16.172], ["Mo", 1.132, 14.644, 16.514], ["Si", -1.132, 11.171, 16.668], ["Si", 1.132, 7.764, 16.806], ["Mo", 3.396, 4.313, 16.985], ["Si", 1.132, 0.845, 17.241], ["Si", 1.132, 12.242, 17.452], ["Mo", -1.132, 8.765, 17.579], ["Si", 1.132, 5.309, 17.812], ["Si", 3.396, 1.906, 18.037], ["Mo", -1.132, 13.256, 18.264], ["Si", 1.132, 9.803, 18.386], ["Si", 3.396, 6.383, 18.6], ["Mo", 1.132, 2.931, 18.808], ["Si", 1.132, 14.278, 19.051], ["Si", -1.132, 10.847, 19.235], ["Mo", 1.132, 7.397, 19.398], ["Si", 3.396, 3.948, 19.593], ["Si", 1.132, 0.524, 19.837], ["Mo", 1.132, 11.866, 20.026], ["Si", -1.132, 8.414, 20.186], ["Si", 1.132, 4.997, 20.419], ["Mo", 3.396, 1.549, 20.621], ["Si", -1.132, 12.902, 20.81], ["Si", 1.132, 9.469, 21.015], ["Mo", 3.396, 6.019, 21.196], ["Si", 1.132, 2.566, 21.397], ["Si", 1.132, 13.953, 21.632], ["Mo", -1.132, 10.49, 21.804], ["Si", 1.132, 7.04, 21.99], ["Si", 3.396, 3.615, 22.218], ["Mo", 1.132, 0.16, 22.406]], "upper_crystal": {"fills_the_heights_above_A": 22.498, "vectors_A": [[4.528, 0.0, 0.0], [2.264, 14.8168, 0.0], [0.0, 4.4777, 0.5973]], "atoms_A": [["Mo", 1.132, 7.408, 19.417], ["Si", 1.132, 9.483, 21.019], ["Si", 1.132, 11.522, 22.593]]}}, "notes_on_the_results": {"doubts": ["In r²SCAN, PBEsol and LAK: a crystal has few channels. ", "In the transmission's longer slab r²SCAN leaves a force of 0.17 eV/Å on a relaxed atom."]}, "run_times": ["r²SCAN relaxation between two leads, in our DFT code (164 atoms): 13 s on one H200.", "r²SCAN transmission in our DFT code, in which at least one calculation stopped for want of memory: 510 s on 32 vCPUs (AMD EPYC).", "r²SCAN transmission in our DFT code (346 atoms): 373 s on one H100.", "PBEsol transmission in our DFT code (346 atoms): 8,183 s on 32 vCPUs (Intel Xeon).", "LAK transmission in our DFT code, in which at least one calculation stopped for want of memory: 912 s on 32 vCPUs (Intel Xeon).", "LAK transmission in our DFT code (346 atoms): 503 s on one H100."]}